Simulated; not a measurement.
{"formula": "ErOsB2", "space_group": "Pnma", "property": "Mössbauer parameters", "of": {"nucleus": "189Os"}, "method": {"name": "r²SCAN", "program": "our DFT code", "known_error": "These runs use's own PAW data, which differ from the ground state's."}, "notes": ["The parameters are for atoms at rest. Velocities are for the γ ray of 36.2 keV. The coupling is eQVzz, for the ground level's tabulated quadrupole moment Q of +860 mb (Stone, IAEA, INDC(NDS)-0833, 2021).", "The isomer shift is against a source of ¹⁸⁹Ir, from the density at the nucleus by a straight line that is fitted to the measured shifts of 5 sites. So few sites, none of them in an alloy, make the known error itself unsure, and three of them are complex ions, which we calculated in salts of our own choice. We haven't compared this nucleus's calculated couplings with measured ones. Any hyperfine field from the 4f moments of Er is left out.", "Spin–orbit coupling is left out, which can move the gradients at and beside Os. In our tests it moved some heavy elements' by next to nothing, and Bi's in Bi₂Se₃ by over half.", "The remaining notes are on the crystal's structure and ground state.", "Er is calculated as trivalent, with its 4f electrons held in the core, so their moment and levels are left out. Its PAW file is pslibrary's, regenerated with an added f projector that was set by agreement with VASP.", "The ground state's values with spin–orbit coupling are our DFT code's without it, plus the changes that VASP finds in r²SCAN, since our DFT code can't add it with our PAW files that hold 4f electrons in the core."], "structure": {"cell": {"a": 5.833, "b": 5.271, "c": 6.33}, "sites": [["Er", "4c", 0.0094, 0.25, 0.1658], ["Os", "4c", 0.1771, 0.25, 0.6807], ["B", "8d", 0.1386, 0.5819, 0.4611]], "relaxed_in": "r²SCAN", "starting_structure": "a calculated one from the Materials Project"}, "values": {"sites": {"Os": {"isomer_shift_mm_per_s": -0.06, "quadrupole_coupling_mm_per_s": 11.91, "Vzz_1e21_V_per_m2": 16.7, "asymmetry": 0.71, "Vzz_axis": "at 51° to its shortest bond (to B)"}}}, "ground_state": {"method": "r²SCAN", "program": "our DFT code", "energy_above_hull_meV_per_atom": 0, "magnetic_order_without_4f_moments": "none"}, "notes_on_the_results": {"notes": ["By Löwdin's projections in our DFT code, Os's d orbitals hold 6.80 electrons, and dxy + dx²−y² − (dxz + dyz)/2 − dz² is −0.21, with z along the axis of Vzz. These counts move charge from anions to cations, so they compare only between sites with like neighbours, and to about 0.03 electron. A positive imbalance makes Vzz more positive, but uneven p orbitals, which aren't counted, often outweigh it."]}, "run_times": {"this_property": ["Our DFT code, r²SCAN single point with electric field gradients (16 atoms, 1,008 k-points): 71 s on 4 vCPUs (Intel Xeon).", "Our DFT code, r²SCAN single point with electric field gradients on a coarser k-mesh as a check (16 atoms, 448 k-points): 56 s on 4 vCPUs (Intel Xeon).", "Our DFT code, r²SCAN single point (16 atoms, 448 k-points): 18 s on 16 vCPUs (AMD EPYC).", "Together these used 13 vCPU-minutes."]}}